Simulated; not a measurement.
{"formula": "Li3Zn2SbO6", "space_group": "C2/m", "property": "Seebeck coefficient against doping and temperature", "of": {"carriers": "electrons"}, "method": {"name": "Boltzmann equation at a constant relaxation time, on r²SCAN's bands with spin–orbit coupling", "program": "The DFT code and BoltzTraP2 26.3.1", "known_error": "In our only tests with gaps over 1 eV in r²SCAN, on three oxides and TiCoSb, whose gaps reach 2.2 eV, it fell short of all 14 measured coefficients, typically by a third."}, "notes": ["BoltzTraP2 interpolated the bands from 339 k-points that symmetry leaves distinct, and misses further points near the edges by about 2 meV.", "Each mass is that of one parabolic band with as many electrons and the same conductivity or Seebeck coefficient.", "The values without an axis are for grains of all orientations side by side. In so low a symmetry the axes are the conductivity's principal ones, which are found anew at each doping and temperature.", "While one sign of carrier conducts, the coefficient depends on how the relaxation time changes with energy, and not on its length. The second set of values has scattering in proportion to the density of states, which in doped crystals missed measurements by more, nearly always falling short, and sometimes had the wrong sign.", "The highest power factor is sought among the dopings of 10¹⁷ to 10²¹ per cm³ that give the coefficient the carriers' own sign, and leave the Fermi level within 0.5 eV of the gap.", "Doping only moves the Fermi level in the static crystal's bands, which is crude at 10²¹ per cm³. Phonon drag and polarons are left out, and whether the crystal can be so doped or so heated isn't calculated.", "The remaining notes are on the crystal's structure and ground state.", "The gap in r²SCAN is typically 20 to 30% too narrow, by our tests."], "caution": "Some of these results are doubtful; see the notes after them.", "values": {"net_doping_per_cm3": [1e+18, 1e+19, 1e+20, 1e+21], "seebeck_coefficient_microvolt_per_K": {"300 K": [-384, -196, -60, null], "600 K": [-475, -280, -112, null], "900 K": [-529, -333, -152, null]}, "seebeck_coefficient_with_scattering_by_density_of_states_microvolt_per_K": {"300 K": [-334, -153, -36, null], "600 K": [-425, -232, -74, null], "900 K": [-477, -281, -107, null]}, "seebeck_coefficient_by_axis_microvolt_per_K": {"best conducting": {"300 K": [-384, -196, -60, null], "600 K": [-475, -281, -112, null], "900 K": [-530, -333, -153, null]}, "second": {"300 K": [-384, -196, -60, null], "600 K": [-475, -281, -112, null], "900 K": [-530, -333, -153, null]}, "third": {"300 K": [-384, -195, -59, null], "600 K": [-474, -279, -110, null], "900 K": [-528, -331, -151, null]}}, "conductivity_over_relaxation_time_1e18_per_ohm_m_s": {"300 K": [0.065, 0.64, 6.0, null], "600 K": [0.062, 0.62, 5.9, null], "900 K": [0.06, 0.6, 5.7, null]}, "conductivity_over_relaxation_time_by_axis_1e18_per_ohm_m_s": {"best conducting": {"300 K": [0.069, 0.69, 6.5, null], "600 K": [0.067, 0.66, 6.3, null], "900 K": [0.064, 0.64, 6.2, null]}, "second": {"300 K": [0.069, 0.68, 6.4, null], "600 K": [0.067, 0.66, 6.3, null], "900 K": [0.064, 0.64, 6.1, null]}, "third": {"300 K": [0.056, 0.55, 5.1, null], "600 K": [0.053, 0.53, 5.0, null], "900 K": [0.051, 0.51, 4.8, null]}}, "fermi_level_above_the_conduction_band_bottom_eV": {"300 K": [-0.05, 0.02, 0.17, null], "600 K": [-0.16, -0.03, 0.16, null], "900 K": [-0.28, -0.1, 0.14, null]}, "conductivity_mass_in_electron_masses": {"300 K": [0.44, 0.44, 0.47, null], "600 K": [0.45, 0.46, 0.48, null], "900 K": [0.47, 0.47, 0.49, null]}, "seebeck_mass_in_electron_masses": {"300 K": [0.43, 0.43, 0.44, null], "600 K": [0.43, 0.43, 0.44, null], "900 K": [0.44, 0.44, 0.45, null]}, "highest_power_factor_over_relaxation_time_1e10_W_per_m_K2_s": {"300 K": 2.7, "600 K": 7.5, "900 K": 13}, "doping_at_that_power_factor_per_cm3": {"300 K": 3e+19, "600 K": 7e+19, "900 K": 1e+20}, "seebeck_coefficient_at_that_power_factor_microvolt_per_K": {"300 K": -130, "600 K": -135, "900 K": -135}, "gap_of_these_bands_eV": 3.38}, "structure": {"cell": {"a": 5.246, "b": 9.035, "c": 5.181, "beta": 110.21}, "sites": [["Li", "2a", 0, 0, 0], ["Li", "4g", 0, 0.329, 0], ["Zn", "4h", 0, 0.1664, 0.5], ["Sb", "2d", 0, 0.5, 0.5], ["O", "4i", 0.263, 0, 0.7284], ["O", "8j", 0.235, 0.3425, 0.7356]], "relaxed_in": "r²SCAN", "starting_structure": "a calculated one from the Materials Project"}, "ground_state": {"method": "r²SCAN", "program": "dft", "energy_above_hull_meV_per_atom": 13, "magnetic_order": "none"}, "notes_on_the_results": {"notes": ["The bands have a gap of 3.38 eV, against a gap of 3.38 eV without spin–orbit coupling.", "Within 0.3 eV of their bottom, the conduction bands have minima at Γ (one valley).", "A null Seebeck coefficient at one doping is where the Fermi level would lie over 0.5 eV beyond the gap, which wasn't calculated."]}, "run_times": {"this_property": ["r²SCAN+SOC single point with band energies, 3 runs (12 atoms, 100 k-points): from 12 s (bands at 100 k-points) to 19 s (bands at 247 k-points) on 16 vCPUs (AMD EPYC), summing to 44 s.", "BoltzTraP2, band interpolation and Boltzmann transport (12 atoms, 7 bands, 339 irreducible k-points): 9 s on 4 vCPUs (AMD EPYC).", "BoltzTraP2, band interpolation and search for valleys (12 atoms, 7 bands, 339 irreducible k-points): 6 s on 4 vCPUs (AMD EPYC).", "Together these used 13 vCPU-minutes."]}}